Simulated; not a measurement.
{"formula": "Er2YbS4", "space_group": "Pnma", "property": "magnetic ground state among collinear orders", "method": {"name": "r²SCAN", "program": "our DFT code", "known_error": "On compounds of Ce, Yb and the actinides in our tests, it told rightly whether a magnet has a net moment or is an antiferromagnet in 29 of 41, and gave moments to 30 of 43 that have no magnetic order."}, "notes": ["The moments are spins alone, and a site's is that within a sphere whose radius is about 0.4 of its atom's shortest bond.", "The values with spin–orbit coupling rest on a further run, with no atom moved and the spins started along c. All the others leave it out. That run, and the one without it on the same k-points, are VASP's in r²SCAN, since our DFT code can't add it with our PAW files that hold 4f electrons in the core. VASP's hold them there too.", "Er is calculated as trivalent, with its 4f electrons held in the core, so their moment and levels are left out. Its PAW file is pslibrary's, regenerated with an added f projector that was set by agreement with VASP.", "r²SCAN binds trivalent Yb too weakly, by about 0.6 eV for each Yb atom beyond its usual error, and divalent YbCl₂ by 0.4, in our tests against measurement.", "This is the lowest state found from two collinear starts.", "The ground state's values with spin–orbit coupling are our DFT code's without it, plus the changes that VASP finds in r²SCAN, since our DFT code can't add it with our PAW files that hold 4f electrons in the core."], "caution": "Some of these results are doubtful; see the notes after them.", "values": {"magnetic_order_without_the_4f_moments_of_Er": "ferromagnetic", "kind_of_order_is_decided_in_this_method": false, "net_moment_without_the_4f_moments_of_Er_μB_per_formula_unit": 0.06, "magnetisation_without_the_4f_moments_of_Er_T": 0.005, "site_moments_without_the_4f_moments_of_Er_μB": {"Yb": 0.07}, "spin_polarisation_at_fermi_level_percent_without_the_4f_moments_of_Er": -83, "with_spin_orbit": {"net_spin_moment_without_the_4f_moments_of_Er_μB_per_formula_unit": 0.07}, "without_it_on_the_same_k_points": {"net_spin_moment_without_the_4f_moments_of_Er_μB_per_formula_unit": 0.05}}, "structure": {"cell": {"a": 12.796, "b": 3.832, "c": 12.935}, "sites": [["Er", "4c", 0.1086, 0.25, 0.0814], ["Er", "4c", 0.1462, 0.25, 0.702], ["Yb", "4c", 0.3695, 0.25, 0.9167], ["S", "4c", 0.0331, 0.25, 0.8813], ["S", "4c", 0.2165, 0.25, 0.2637], ["S", "4c", 0.2548, 0.25, 0.5233], ["S", "4c", 0.472, 0.25, 0.1157]], "relaxed_in": "r²SCAN", "starting_structure": "a calculated one from the Materials Project"}, "ground_state": {"method": "r²SCAN", "program": "our DFT code", "energy_above_hull_meV_per_atom": 0}, "notes_on_the_results": {"notes": ["The polarisation is averaged over about 0.1 eV, and is negative since it favours the minority spin.", "The magnetic order is undecided, since no order with opposed spins was tried. The values are for parallel spins. DFT often gives a metal weak moments, outside its 4f shells, that the real one lacks, so this one's may not be real. In the real crystal, ordered 4f spins can induce such weak moments, and set their order.", "r²SCAN puts ytterbium's filled 4f states too high, which often closes a gap, and then makes its magnetic order and spin polarisation unreliable. In that functional the crystal's electrons nearly fill whole bands, so the real one may well be a semiconductor.", "Spin–orbit coupling takes the ground state's density of states at the Fermi level from 0.35 to 0.74 per eV per atom. So large a change may come from a sharp peak, and is then unreliable.", "Its moment on Yb probably comes from its 4f states lying too high, since divalent Yb has none."]}}